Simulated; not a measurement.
{"formula": "Ca3MgBr6Cl2", "space_group": "C2/m", "property": "electric field gradients and quadrupole couplings", "method": {"name": "r²SCAN+rVV10", "program": "dft", "known_error": "In our tests on 74 crystals, 83 quadrupole couplings of various elements lay typically 10% from the measured ones, and within 25% four times in five, though small ones can be far off."}, "notes": ["The gradients are for atoms at rest. Vzz is the tensor's principal value of largest size. A coupling is the size of eQVzz/h, for the isotope's tabulated quadrupole moment Q (Stone, IAEA, INDC(NDS)-0833, 2021). A site's number counts its element's sites in the structure's order.", "The remaining notes are on the crystal's structure and ground state.", "The gap of a halide in r²SCAN+rVV10 is typically 25 to 35% too narrow, by our tests."], "structure": {"cell": {"a": 13.918, "b": 8.107, "c": 6.24, "beta": 93.31}, "sites": [["Ca", "2a", 0, 0, 0], ["Ca", "4f", 0.25, 0.25, 0.5], ["Mg", "2d", 0, 0.5, 0.5], ["Br", "4i", 0.3496, 0, 0.7446], ["Br", "8j", 0.0833, 0.2612, 0.7497], ["Cl", "4i", 0.1679, 0, 0.2554]], "relaxed_in": "r²SCAN+rVV10", "starting_structure": "a calculated one from the Alexandria database"}, "values": {"sites": {"Ca1": {"Vzz_1e21_V_per_m2": -0.76, "asymmetry": 0.51, "isotope": "43Ca", "quadrupole_coupling_size_MHz": 0.747, "highest_NQR_line_MHz": 0.156}, "Ca2": {"Vzz_1e21_V_per_m2": 0.68, "asymmetry": 0.72, "isotope": "43Ca", "quadrupole_coupling_size_MHz": 0.675, "highest_NQR_line_MHz": 0.137}, "Mg": {"Vzz_1e21_V_per_m2": -0.34, "asymmetry": 0.65, "isotope": "25Mg", "quadrupole_coupling_size_MHz": 1.64, "highest_NQR_line_MHz": 0.459}, "Br1": {"Vzz_1e21_V_per_m2": 6.56, "asymmetry": 0.2, "isotope": "79Br", "quadrupole_coupling_size_MHz": 48.9, "highest_NQR_line_MHz": 24.6}, "Br2": {"Vzz_1e21_V_per_m2": -13.7, "asymmetry": 0.75, "isotope": "79Br", "quadrupole_coupling_size_MHz": 103, "highest_NQR_line_MHz": 55.9}, "Cl": {"Vzz_1e21_V_per_m2": -4.7, "asymmetry": 0.72, "Vzz_axis": "at 80° to its shortest bond (to Ca)", "isotope": "35Cl", "quadrupole_coupling_size_MHz": 9.28, "highest_NQR_line_MHz": 5.03}}}, "ground_state": {"method": "r²SCAN+rVV10", "program": "dft", "energy_above_hull_meV_per_atom": 27, "magnetic_order": "none"}, "notes_on_the_results": {"notes": ["By Löwdin's projections, Cl's p orbital along the axis of Vzz holds 1.90 electrons, and the two across it 1.83 each on average. These counts move charge from anions to cations, so they compare only between sites with like neighbours, and to about 0.03 electron. In our tests an imbalance of under 0.2 electron followed the gradient poorly."]}, "run_times": {"this_property": ["r²SCAN+rVV10 single point with electric field gradients (12 atoms, 120 k-points): 11 s on 16 vCPUs (Intel Xeon).", "r²SCAN+rVV10 single point (12 atoms, 120 k-points): 17 s on 16 vCPUs (Intel Xeon).", "Together these used 7.5 vCPU-minutes."]}}